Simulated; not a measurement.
{"formula": "Na3Hg2", "space_group": "P4_2/mnm", "property": "orbital make-up of the electronic states", "method": {"name": "r²SCAN, with Löwdin's projections of the states", "program": "our DFT code", "known_error": "In our tests on 61 crystals, our DFT code and VASP agreed within 0.05 eV on a centre and 1 point on a share nine times in ten, but another choice of orbitals often changes a share by 10 to 60% of itself, and typically moves a centre by 0.1 eV, or by 0.3 for an early metal's d and 0.7 for a metal's p."}, "notes": ["Our DFT code projects the states on free atoms' orbitals, made orthogonal by Löwdin's method, and our own script averages over energy, so counts and shares are approximate.", "A shell's centre is the mean energy of the middle 80% of its filled states, over all its element's atoms, and its marks are the means around their 10% and 90% points. Its count includes its share of the bonds, so a formally empty shell has one too.", "Energies are from the Fermi level, and states are counted down to −17 eV. A shell may have gaps between its marks, so its centre is a mean and needn't be a level. Weight in a distant band can pull a mark far out, and the centre too.", "Densities of states are of both spins, and are converged to about 5%, except beside narrow peaks and in dips. Those at the Fermi level are averaged over about 0.1 eV, so beside a steep edge they take in its tail.", "These states are calculated without spin–orbit coupling, which would split Hg 5d."], "caution": "Some of these results are doubtful; see the notes after them.", "values": {"filled_shells": {"Hg 5d": {"electrons_per_atom": 10.0, "centre_eV": -7.54, "lower_mark_eV": -8.0, "upper_mark_eV": -7.2}}, "states_at_the_fermi_level_per_eV_per_atom": 0.43, "mean_states_per_eV_per_atom_in_ranges_from_the_fermi_level": {"−1.5 to 0 eV": 0.32, "−0.3 to 0 eV": 0.42, "0 to 0.3 eV": 0.4, "0 to 1.5 eV": 0.4}, "shares_at_the_fermi_level_percent": {"Hg 5d": 1, "the rest": 99}, "states_at_the_fermi_level_per_eV_per_atom_of_its_element": {"Hg 5d": 0.006}}, "structure": {"cell": {"a": 8.849, "c": 6.914}, "sites": [["Na", "4c", 0, 0.5, 0], ["Na", "4f", 0.1251, 0.1251, 0], ["Na", "4g", 0.3468, 0.6532, 0], ["Hg", "8j", 0.3422, 0.3422, 0.2159]], "relaxed_in": "r²SCAN", "starting_structure": "a calculated one from the Materials Project"}, "ground_state": {"method": "r²SCAN", "program": "our DFT code", "energy_above_hull_meV_per_atom": 53, "magnetic_order": "none"}, "notes_on_the_results": {"notes": ["Within 1.5 eV of the Fermi level the density of states, per eV and atom and averaged over about 0.1 eV, is highest (0.52) at +0.75 eV. Within 1.5 eV of the Fermi level it is lowest (0.22) at the lower end of that range.", "The rest of the states lies in shells that aren't named, such as most elements' outer s, or in no orbital, as between the atoms. At the Fermi level it is so large that the named shells are a poor description. Most metals' empty p shells aren't projected on, so their neighbours' counts and shares take in part of that weight.", "The remaining notes are on the crystal's structure and ground state.", "The crystal lies 53 meV per atom above another structure of this formula, a measured one (COD 2209338) in space group P4_2/mnm too but with its atoms arranged differently."]}, "run_times": {"this_property": ["Our DFT code, r²SCAN single point with density of states (20 atoms, 80 k-points, 640-point k-mesh for the density of states): 45 s on 16 vCPUs (AMD EPYC)."]}}